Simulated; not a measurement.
{"formula": "InBi", "space_group": "P6_3mc", "property": "electric field gradients and quadrupole couplings", "method": {"name": "r²SCAN+rVV10", "program": "dft", "known_error": "In our tests on 74 crystals, 83 quadrupole couplings of various elements lay typically 10% from the measured ones, and within 25% four times in five, though small ones can be far off."}, "notes": ["The gradients are for atoms at rest. Vzz is the tensor's principal value of largest size. A coupling is the size of eQVzz/h, for the isotope's tabulated quadrupole moment Q (Stone, IAEA, INDC(NDS)-0833, 2021, and for Bi arXiv:2503.19488). The gradients are calculated with harder PAW data than usual, which can change the gradients at elements other than Bi by about a tenth.", "Spin–orbit coupling is left out, which can move the gradients at and beside In and Bi. In our tests it moved some heavy elements' by next to nothing, and Bi's in Bi₂Se₃ by over half."], "caution": "Some of these results are doubtful; see the notes after them.", "structure": {"cell": {"a": 4.734, "c": 7.799}, "sites": [["In", "2b", "1/3", "2/3", 0], ["Bi", "2b", "1/3", "2/3", 0.374]], "relaxed_in": "r²SCAN+rVV10", "starting_structure": "a calculated one from the Alexandria database"}, "values": {"sites": {"In": {"Vzz_1e21_V_per_m2": 0.42, "asymmetry": 0.0, "isotope": "115In", "quadrupole_coupling_size_MHz": 7.77, "highest_NQR_line_MHz": 1.3}, "Bi": {"Vzz_1e21_V_per_m2": 1.93, "asymmetry": 0.0, "Vzz_axis": "along c (towards a neighbouring In)", "isotope": "209Bi", "quadrupole_coupling_size_MHz": 19.7, "highest_NQR_line_MHz": 3.28}}}, "ground_state": {"method": "r²SCAN+rVV10", "program": "dft", "energy_above_hull_meV_per_atom": 15, "magnetic_order": "none"}, "notes_on_the_results": {"notes": ["By Löwdin's projections, Bi's p orbital along the axis of Vzz holds 1.13 electrons, and the two across it 1.13 each on average. These counts move charge from anions to cations, so they compare only between sites with like neighbours, and to about 0.03 electron. In our tests an imbalance of under 0.2 electron followed the gradient poorly.", "At In, a coarser mesh of k-points may change the gradient by up to a quarter, or by 0.04 × 10²¹ V/m² where it is small.", "The remaining notes are on the crystal's structure and ground state.", "The crystal lies 15 meV per atom above another structure of this formula, one from the Materials Project in space group F-43m.", "The ground state's bands, in r²SCAN+rVV10, touch or overlap only slightly, and that functional can close a real gap."]}, "run_times": {"this_property": ["r²SCAN+rVV10 single point with electric field gradients, 2 runs (4 atoms, 800 eV cutoff): 24 s (3,179 k-points) and 46 s (8,640 k-points) on 16 vCPUs (AMD EPYC).", "r²SCAN+rVV10 single point (4 atoms, 1,764 k-points): 23 s on 4 vCPUs (AMD EPYC).", "Together these used 20 vCPU-minutes."]}}